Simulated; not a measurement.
{"formula": "BaTi(AsO4)2", "space_group": "C2/m", "property": "Seebeck coefficient against doping and temperature", "of": {"carriers": "electrons"}, "method": {"name": "Boltzmann equation at a constant relaxation time, on r²SCAN's bands with spin–orbit coupling", "program": "The DFT code and BoltzTraP2 26.3.1", "known_error": "In our only tests with gaps over 1 eV in r²SCAN, on three oxides and TiCoSb, whose gaps reach 2.2 eV, it fell short of all 14 measured coefficients, typically by a third."}, "notes": ["BoltzTraP2 interpolated the bands from 247 k-points that symmetry leaves distinct, and misses further points near the edges by about 1 meV.", "Each mass is that of one parabolic band with as many electrons and the same conductivity or Seebeck coefficient.", "While one sign of carrier conducts, the coefficient depends on how the relaxation time changes with energy, and not on its length. The second set of values has scattering in proportion to the density of states, which in doped crystals missed measurements by more, nearly always falling short, and sometimes had the wrong sign.", "The highest power factor is sought among the dopings of 10¹⁷ to 10²¹ per cm³ that give the coefficient the carriers' own sign, and leave the Fermi level within 0.5 eV of the gap.", "Doping only moves the Fermi level in the static crystal's bands, which is crude at 10²¹ per cm³. Phonon drag and polarons are left out, and whether the crystal can be so doped or so heated isn't calculated.", "The remaining notes are on the crystal's structure and ground state.", "In a wide-gap oxide of Ti, V, Nb, Ta, Mo or W, the gap in r²SCAN is typically 0 to 15% below the measured edge of absorption, by our tests."], "caution": "Some of these results are doubtful; see the notes after them.", "structure": {"cell": {"a": 8.374, "b": 5.444, "c": 7.82, "beta": 94.44}, "sites": [["Ba", "2a", 0, 0, 0], ["Ti", "2c", 0, 0, 0.5], ["As", "4i", 0.3702, 0, 0.7053], ["O", "4i", 0.226, 0, 0.5433], ["O", "4i", 0.3118, 0, 0.9032], ["O", "8j", 0.0134, 0.2477, 0.3175]], "relaxed_in": "r²SCAN", "starting_structure": "a calculated one from the Materials Project"}, "values": {"net_doping_per_cm3": [1e+18, 1e+19, 1e+20, 1e+21], "seebeck_coefficient_microvolt_per_K": {"300 K": [-602, -404, -207, -43], "600 K": [-666, -468, -271, -90], "900 K": [-708, -510, -312, -125]}, "seebeck_coefficient_with_scattering_by_density_of_states_microvolt_per_K": {"300 K": [-576, -379, -189, -22], "600 K": [-641, -442, -245, -51], "900 K": [-674, -476, -277, -81]}, "seebeck_coefficient_by_axis_microvolt_per_K": {"best conducting": {"300 K": [-602, -404, -208, -47], "600 K": [-671, -472, -275, -100], "900 K": [-716, -518, -321, -137]}, "second": {"300 K": [-602, -404, -208, -36], "600 K": [-659, -461, -262, -68], "900 K": [-690, -492, -293, -96]}, "third": {"300 K": [-532, -334, -140, -15], "600 K": [-606, -408, -212, -70], "900 K": [-670, -472, -278, -132]}}, "conductivity_over_relaxation_time_1e18_per_ohm_m_s": {"300 K": [0.016, 0.16, 1.6, 13], "600 K": [0.014, 0.14, 1.4, 11], "900 K": [0.012, 0.12, 1.2, 10]}, "conductivity_over_relaxation_time_by_axis_1e18_per_ohm_m_s": {"best conducting": {"300 K": [0.031, 0.31, 3.1, 25], "600 K": [0.028, 0.28, 2.8, 23], "900 K": [0.025, 0.25, 2.4, 21]}, "second": {"300 K": [0.017, 0.17, 1.7, 13], "600 K": [0.015, 0.15, 1.4, 11], "900 K": [0.012, 0.12, 1.1, 8.6]}, "third": {"300 K": [0.00049, 0.0048, 0.038, 0.11], "600 K": [0.00025, 0.0025, 0.022, 0.11], "900 K": [0.00017, 0.0017, 0.016, 0.1]}}, "fermi_level_above_the_conduction_band_bottom_eV": {"300 K": [-0.12, -0.06, 0.01, 0.15], "600 K": [-0.29, -0.17, -0.05, 0.14], "900 K": [-0.48, -0.3, -0.12, 0.11]}, "conductivity_mass_in_electron_masses": {"300 K": [1.7, 1.7, 1.8, 2.2], "600 K": [2.0, 2.0, 2.0, 2.5], "900 K": [2.3, 2.3, 2.4, 2.8]}, "seebeck_mass_in_electron_masses": {"300 K": [2.3, 2.3, 2.2, 1.5], "600 K": [1.9, 1.9, 1.9, 1.6], "900 K": [1.8, 1.8, 1.7, 1.6]}, "highest_power_factor_over_relaxation_time_1e10_W_per_m_K2_s": {"300 K": 7.2, "600 K": 13, "900 K": 18}, "doping_at_that_power_factor_per_cm3": {"300 K": 2e+20, "600 K": 3e+20, "900 K": 5e+20}, "seebeck_coefficient_at_that_power_factor_microvolt_per_K": {"300 K": -169, "600 K": -174, "900 K": -178}, "gap_of_these_bands_eV": 3.04}, "ground_state": {"method": "r²SCAN", "program": "dft", "energy_above_hull_meV_per_atom": 0, "magnetic_order": "none"}, "notes_on_the_results": {"notes": ["The bands have a gap of 3.04 eV, against a gap of 3.04 eV without spin–orbit coupling.", "Within 0.3 eV of their bottom, the conduction bands have minima at the zone-boundary point k = (1, 0, −0.5) (one valley). Here k is in the reciprocal axes of the conventional cell. Valleys with a barrier of under 15 meV between them count as one.", "The values without an axis are for grains of all orientations side by side. In so low a symmetry the axes are the conductivity's principal ones, which are found anew at each doping and temperature. It can conduct under 5% as well along the third as it does at best, so the coefficient there is of little use."]}, "run_times": {"this_property": ["r²SCAN+SOC single point with band energies, 3 runs (12 atoms, 48 k-points): from 6 s (bands at 13 k-points) to 34 s (bands at 198 k-points) on 16 vCPUs, summing to 54 s.", "BoltzTraP2, band interpolation and Boltzmann transport (12 atoms, 13 bands, 247 irreducible k-points): 8 s on 4 vCPUs (AMD EPYC).", "BoltzTraP2, band interpolation and search for valleys (12 atoms, 13 bands, 247 irreducible k-points): 4 s on 4 vCPUs (AMD EPYC).", "Together these used 15 vCPU-minutes."]}}